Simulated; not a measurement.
{"formula": "NiHfAsO6", "space_group": "P4_2nm", "property": "a calculation that gave no result", "of": {"calculation": "magnetocrystalline anisotropy", "settings": {"functional": "r2SCAN", "self-consistent": false}}, "method": {"name": "magnetocrystalline anisotropy, for the crystal as relaxed in r²SCAN+U (U = 2.4 eV on Ni)", "program": "dft"}, "notes": ["The remaining notes are on the crystal's structure and ground state.", "In our tests on oxides, the gap in r²SCAN with a U missed measured ones by 0.5 eV on average, and was about as often too wide as too narrow.", "r²SCAN+U can choose the wrong magnetic order, or give one to a crystal that really has none."], "caution": "The crystal's structure or ground state is in some doubt; see the notes after the results.", "structure": {"cell": {"a": 4.616, "c": 8.863}, "sites": [["Ni", "2a", 0, 0, 0], ["Hf", "2a", 0, 0, 0.3298], ["As", "2a", 0, 0, 0.666], ["O", "4c", 0.1794, 0.1794, 0.8268], ["O", "4c", 0.1896, 0.1896, 0.5178], ["O", "4c", 0.2139, 0.2139, 0.1658]], "relaxed_in": "r²SCAN+U (U = 2.4 eV on Ni)", "starting_structure": "a calculated one from the Alexandria database"}, "ground_state": {"method": "r²SCAN+U", "program": "dft", "energy_above_hull_meV_per_atom": 156, "magnetic_order": "ferromagnetic", "kind_of_order_is_decided_in_this_method": false}, "notes_on_the_results": {"notes": ["The anisotropy is not settled, since second variation couldn't be solved, and self-consistent runs alone aren't made for an order of so low a symmetry. The finest k-mesh has 108 points, with a smearing of 0.1 eV.", "The remaining notes are on the crystal's structure and ground state.", "The magnetic order is undecided, since the lowest states are too close to rank with confidence.", "A distortion to a lower symmetry strains the crystal by up to 1.1% and shifts atoms by up to 0.07 Å, which is averaged out in the structure that is given."]}, "run_times": {"this_calculation": ["r²SCAN single point with force-theorem magnetic anisotropy, stopped by an error (36 atoms, 108 k-points, spin-polarised): 5.4 min on 16 vCPUs (AMD EPYC).", "r²SCAN single point (36 atoms, 108 k-points, spin-polarised): 3.4 min on 16 vCPUs (AMD EPYC).", "pymatgen, Ewald sums of magnetic dipoles: 1 s on 4 vCPUs (AMD EPYC).", "Together these used 2.3 vCPU-hours."]}}